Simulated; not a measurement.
{"formula": "Na2CuMnF8", "space_group": "C2/m", "property": "magnetic ground state among collinear orders", "method": {"name": "r²SCAN+U (U = 1.7 eV on Mn)", "program": "dft", "known_error": "On oxides and halides with a U in our tests, it told rightly whether a magnet has a net moment or is an antiferromagnet in 158 of 184, missed measured ordered moments by 0.3 μB on average, and gave an order to 10 of 11 that really have none. Its competing phases and elements may have used any of our builds. Put on one zero, their energies agreed within 0.13 meV per atom in nine of ten, but about one magnetic run in fifty ended in another state."}, "notes": ["The moments are spins alone, and a site's is that within a sphere whose radius is about 0.4 of its atom's shortest bond.", "A label such as F1 counts that element's sites, in the structure's order."], "caution": "Some of these results are doubtful; see the notes after them.", "values": {"magnetic_order": "antiferromagnetic", "kind_of_order_is_decided_in_this_method": false, "net_moment_μB_per_formula_unit": 0.0, "site_moments_μB": {"Cu": [0.74, -0.74], "Mn": [2.5, -2.5], "F1": [0.06, -0.06]}, "list_of_orders": [{"order": "the ground state's order (spins opposed in all of the Cu–Mn pairs at 3.23 Å and half of the Cu–Cu pairs at 4.87 Å)", "energy_meV_per_magnetic_atom": -25}, {"order": "spins opposed in all of the Cu–Mn pairs at 3.23 Å and all of the Cu–Cu pairs at 4.87 Å", "energy_meV_per_magnetic_atom": -25}, {"order": "Cu opposed to Mn (spins opposed in all of the Cu–Mn pairs at 3.23 Å and none of the Cu–Cu pairs at 4.87 Å)", "energy_meV_per_magnetic_atom": -25}, {"order": "parallel spins", "energy_meV_per_magnetic_atom": 0}]}, "structure": {"cell": {"a": 7.074, "b": 6.679, "c": 6.427, "beta": 90.79}, "sites": [["Na", "4i", 0.4953, 0, 0.2471], ["Cu", "2a", 0, 0, 0], ["Mn", "2c", 0, 0, 0.5], ["F", "4g", 0, 0.2709, 0], ["F", "4h", 0, 0.2692, 0.5], ["F", "4i", 0.1678, 0, 0.2855], ["F", "4i", 0.1801, 0, 0.7043]], "relaxed_in": "r²SCAN+U (U = 1.7 eV on Mn)", "starting_structure": "a calculated one from the Alexandria database"}, "ground_state": {"method": "r²SCAN+U", "program": "dft", "energy_above_hull_meV_per_atom": 35}, "notes_on_the_results": {"notes": ["By their coarse meshes of k-points, the list's energies can be several meV off.", "The crystal's relaxation began in space group P-1 with 12 atoms in the primitive cell, and ended within 0.03 Å of the higher symmetry of space group C2/m.", "The magnetic order is undecided, since the lowest states are too close to rank with confidence. One of them has a net moment of 2.0 μB per formula unit, and the values are for another. Spins are opposed in all of the Cu–Mn pairs at 3.21 Å. The spins form alternating (−1 1 2) layers, 2.7 Å apart.", "This is the lowest state found from ten collinear starts. The list's distances and energies, per Cu or Mn atom, are from rougher runs with fewer k-points, on the structure relaxed from parallel spins. With the two compared states relaxed and with the full k-points, this state lies 28 meV per Cu or Mn atom below parallel spins. The gap depends on the order: in r²SCAN+U and on the same k-points, another state, with a net moment of 2.0 μB per formula unit, has a gap that is 0.12 eV narrower. The list leaves out further states, from −13.4 up.", "The crystal has moments on Cu, which has no U, and in our tests on such compounds the gap in r²SCAN+U was typically a third of HSE06's."]}}